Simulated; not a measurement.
{"formula": "V3O3(PO4)", "space_group": "R3m", "property": "electronic permittivity and Born charges", "method": {"name": "HSE06 perturbation theory, with the ions held, on the structure from r²SCAN+U (U = 1 eV on V), in its magnetic order", "program": "dft", "known_error": "In our tests of HSE06 on 15 magnetic insulators, beside four in which it gave no value or didn't finish, the electronic permittivity was typically 6% from the measured one, and no crystal's mean error was much over 10%, except in two compounds of Eu, whose values were 20 and 51% too high."}, "notes": ["The indices and the reflectance, at normal incidence, hold well below the gap and above the vibrations, and the polarisability is by Clausius and Mossotti's relation. A single permittivity is a mean over directions, and the single index and the reflectance follow from the mean electronic permittivity. The principal indices are listed lowest first, and the birefringence is their spread.", "Tensors have x along a and y in the plane of a and b, and a Born tensor is that of the atom at its site's listed position, with a row for each direction of the field. An element's sites are numbered in the structure's order.", "The remaining notes are on the crystal's structure and ground state.", "In our tests on oxides, the gap in r²SCAN with a U missed measured ones by 0.5 eV on average, and was about as often too wide as too narrow.", "r²SCAN+U can choose the wrong magnetic order, or give one to a crystal that really has none."], "caution": "Some of these results are doubtful; see the notes after them.", "structure": {"cell": {"a": 8.012, "c": 6.942}, "sites": [["V", "9b", 0.1278, 0.8722, 0], ["P", "3a", 0, 0, 0.5945], ["O", "3a", 0, 0, 0.8233], ["O", "9b", 0.2098, 0.7902, 0.7733], ["O", "9b", 0.2278, 0.7722, 0.2019]], "relaxed_in": "r²SCAN+U (U = 1 eV on V)", "starting_structure": "a calculated one from the Open Quantum Materials Database"}, "values": {"electronic_permittivity": 3.97, "refractive_index": 1.99, "principal_refractive_indices": [1.954, 2.013, 2.013], "birefringence": 0.058, "reflectance_below_the_gap": 0.11, "electronic_polarisability_Å3_per_formula_unit": 15.3, "electronic_permittivity_tensor": [[4.05, 0, 0], [0, 4.05, 0], [0, 0, 3.82]], "born_charges_e": [{"site": "V", "mean": 3.48, "tensor": [[3.84, -0.43, -0.22], [-0.43, 3.34, 0.13], [-0.25, 0.14, 3.25]]}, {"site": "P", "mean": 4.34, "tensor": [[4.4, 0, 0], [0, 4.4, 0], [0, 0, 4.2]]}, {"site": "O1", "mean": -1.98, "tensor": [[-1.49, 0, 0], [0, -1.49, 0], [0, 0, -2.95]]}, {"site": "O2", "mean": -2.24, "tensor": [[-2.21, -0.28, 0.97], [-0.28, -2.53, -0.56], [0.89, -0.52, -1.99]]}, {"site": "O3", "mean": -2.02, "tensor": [[-2.66, 0.82, -0.84], [0.82, -1.72, 0.48], [-0.79, 0.46, -1.68]]}]}, "ground_state": {"method": "r²SCAN+U", "program": "dft", "energy_above_hull_meV_per_atom": 20, "magnetic_order": "ferromagnetic"}, "notes_on_the_results": {"notes": ["Where the gap without exact exchange is narrow or closed, as it is here, HSE06's electronic permittivity can be far off.", "The structure's stability wasn't tested in HSE06. In r²SCAN+U a vibration at Γ is imaginary, at 60i cm⁻¹."]}, "run_times": {"this_property": ["HSE06 single point (11 atoms, 80 k-points, spin-polarised): 90 s on 16 vCPUs (AMD EPYC).", "HSE06 DFPT permittivity and Born charges with their ground state (11 atoms, 80 k-points, further k-points of its own for the field's response, spin-polarised): 2.1 min on 32 vCPUs (AMD EPYC).", "Together these used 93 vCPU-minutes."]}}